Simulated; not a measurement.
{"formula": "BaY2MgO5", "space_group": "Immm", "property": "Seebeck coefficient against doping and temperature", "of": {"carriers": "electrons"}, "method": {"name": "Boltzmann equation at a constant relaxation time, on r²SCAN's bands with spin–orbit coupling", "program": "The DFT code and BoltzTraP2 26.3.1", "known_error": "In our only tests with gaps over 1 eV in r²SCAN, on three oxides and TiCoSb, whose gaps reach 2.2 eV, it fell short of all 14 measured coefficients, typically by a third."}, "notes": ["BoltzTraP2 interpolated the bands from 232 k-points that symmetry leaves distinct, and misses further points near the edges by about 1 meV.", "Each mass is that of one parabolic band with as many electrons and the same conductivity or Seebeck coefficient.", "The values without an axis are for grains of all orientations side by side.", "While one sign of carrier conducts, the coefficient depends on how the relaxation time changes with energy, and not on its length. The second set of values has scattering in proportion to the density of states, which in doped crystals missed measurements by more, nearly always falling short, and sometimes had the wrong sign.", "The highest power factor is sought among the dopings of 10¹⁷ to 10²¹ per cm³ that give the coefficient the carriers' own sign, and leave the Fermi level within 0.5 eV of the gap.", "Doping only moves the Fermi level in the static crystal's bands, which is crude at 10²¹ per cm³. Phonon drag and polarons are left out, and whether the crystal can be so doped or so heated isn't calculated.", "The remaining notes are on the crystal's structure and ground state.", "The gap in r²SCAN is typically 20 to 30% too narrow, by our tests."], "values": {"net_doping_per_cm3": [1e+18, 1e+19, 1e+20, 1e+21], "seebeck_coefficient_microvolt_per_K": {"300 K": [-461, -267, -102, -29], "600 K": [-554, -357, -173, -58], "900 K": [-611, -414, -224, -86]}, "seebeck_coefficient_with_scattering_by_density_of_states_microvolt_per_K": {"300 K": [-408, -218, -67, -7], "600 K": [-498, -302, -123, -18], "900 K": [-550, -353, -164, -33]}, "seebeck_coefficient_by_axis_microvolt_per_K": {"a": {"300 K": [-456, -262, -97, -18], "600 K": [-543, -346, -160, -42], "900 K": [-594, -396, -205, -69]}, "b": {"300 K": [-461, -267, -102, -30], "600 K": [-554, -357, -174, -60], "900 K": [-613, -416, -226, -88]}, "c": {"300 K": [-463, -269, -104, -32], "600 K": [-559, -362, -178, -62], "900 K": [-618, -421, -232, -90]}}, "conductivity_over_relaxation_time_1e18_per_ohm_m_s": {"300 K": [0.037, 0.36, 3.5, 27], "600 K": [0.035, 0.34, 3.3, 26], "900 K": [0.032, 0.32, 3.1, 26]}, "conductivity_over_relaxation_time_by_axis_1e18_per_ohm_m_s": {"a": {"300 K": [0.029, 0.29, 2.7, 14], "600 K": [0.026, 0.26, 2.4, 14], "900 K": [0.023, 0.23, 2.1, 13]}, "b": {"300 K": [0.029, 0.29, 2.8, 22], "600 K": [0.027, 0.27, 2.6, 22], "900 K": [0.026, 0.26, 2.5, 21]}, "c": {"300 K": [0.052, 0.52, 5.1, 44], "600 K": [0.05, 0.5, 4.9, 43], "900 K": [0.049, 0.49, 4.8, 42]}}, "fermi_level_above_the_conduction_band_bottom_eV": {"300 K": [-0.07, -0.01, 0.09, 0.38], "600 K": [-0.2, -0.08, 0.07, 0.38], "900 K": [-0.36, -0.18, 0.02, 0.36]}, "conductivity_mass_in_electron_masses": {"300 K": [0.77, 0.77, 0.81, 1.1], "600 K": [0.82, 0.82, 0.85, 1.1], "900 K": [0.87, 0.87, 0.9, 1.1]}, "seebeck_mass_in_electron_masses": {"300 K": [0.78, 0.78, 0.79, 0.96], "600 K": [0.8, 0.8, 0.81, 0.98], "900 K": [0.83, 0.83, 0.85, 1.0]}, "highest_power_factor_over_relaxation_time_1e10_W_per_m_K2_s": {"300 K": 3.8, "600 K": 10, "900 K": 19}, "doping_at_that_power_factor_per_cm3": {"300 K": 6e+19, "600 K": 2e+20, "900 K": 5e+20}, "seebeck_coefficient_at_that_power_factor_microvolt_per_K": {"300 K": -130, "600 K": -132, "900 K": -121}, "gap_of_these_bands_eV": 3.48}, "structure": {"cell": {"a": 3.769, "b": 5.78, "c": 11.361}, "sites": [["Ba", "2a", 0, 0, 0], ["Y", "4j", 0.5, 0, 0.2953], ["Mg", "2c", 0.5, 0.5, 0], ["O", "2d", 0.5, 0, 0.5], ["O", "8l", 0, 0.2398, 0.3514]], "relaxed_in": "r²SCAN", "starting_structure": "a calculated one, made by putting other elements into a structure from the Materials Project or the Crystallography Open Database and relaxing it with the learned potential PET-OMat"}, "ground_state": {"method": "r²SCAN", "program": "dft", "energy_above_hull_meV_per_atom": 21, "magnetic_order": "none"}, "notes_on_the_results": {"notes": ["The bands have a gap of 3.48 eV, against a gap of 3.48 eV without spin–orbit coupling.", "Within 0.3 eV of their bottom, the conduction bands have minima at the zone-boundary point k = (0, 0, 1) (one valley). Here k is in the reciprocal axes of the conventional cell. Valleys with a barrier of under 15 meV between them count as one."]}, "run_times": {"this_property": ["r²SCAN+SOC single point with band energies, 3 runs (9 atoms, 64 k-points): from 9 s (bands at 65 k-points) to 69 s (bands at 179 k-points) on 16 vCPUs, summing to 91 s.", "BoltzTraP2, band interpolation and Boltzmann transport (9 atoms, 8 bands, 232 irreducible k-points): 8 s on 4 vCPUs (AMD EPYC).", "BoltzTraP2, band interpolation and search for valleys (9 atoms, 8 bands, 232 irreducible k-points): 4 s on 4 vCPUs (AMD EPYC).", "Together these used 25 vCPU-minutes."]}}